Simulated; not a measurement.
{"formula": "Al7BN8", "space_group": "Cm", "property": "a dopant's or impurity's charge states, levels and formation energy", "of": {"defect": "interstitial Zn"}, "series": ["Guests between the atoms in Al7BN8 (Cm)", "Zn between the atoms in different crystals"], "results": {"r²SCAN": {"method": {"name": "r²SCAN supercell at one k-point, searched from several starting structures in PBEsol, with more supplied afterwards, corrected for its size, and set against HSE06's band edges, with the energies of the states that are stable or nearly so from a larger supercell of 240 atoms", "program": "VASP 6.6.1 for the supercells and the alignment of the band edges, and our DFT code for the host's permittivities, gap in HSE06 and competing phases, with our own scripts for the search, the relaxations and the size correction", "known_error": "As it's run here, against 10 measured levels of interstitials (all in Si or Ge), this method was 0.08 eV off on average, or 7% of the gap (18% at worst), where guessing mid-gap is 27% off. Any that it didn't find in the gap (2) count as at its edge. That passed our mark. The tests of the method as it's run here weren't blind: the calculation, and our rules for which values count, were refined after results on those cases had been seen, though nothing was fitted to them. Formation energies were checked only for 8 interstitial 3d metals in Si, and were 0.43 eV (16%) from measured ones on average, and mostly too low.", "formation_energies": "They are VASP's, all lowered by 0.07 eV, which is our DFT code's difference from it on single points at a charge of +2, each with its own elements. That is because VASP's PAW files here are lighter."}, "values": {"host_band_gap_in_HSE06_eV": 5.08, "stable_charges": [2, 0, -1, -2, -3], "further_charges_may_be_stable": true, "transition_levels": [{"charges": "+2/0", "above_valence_band_eV": 3.55, "below_conduction_band_eV": 1.54}, {"charges": "0/-1", "above_valence_band_eV": 4.16, "below_conduction_band_eV": 0.92}, {"charges": "-1/-2", "above_valence_band_eV": 4.42, "below_conduction_band_eV": 0.67}, {"charges": "-2/-3", "above_valence_band_eV": 4.88, "below_conduction_band_eV": 0.2}], "formation_energy_with_fermi_level_at_valence_band_top_eV": {"+2": -3.37, "+1": 0.19, "0": 3.73, "-1": 7.89, "-2": 12.31, "-3": 17.19, "-4": 22.48}, "formation_energy_with_fermi_level_in_mid_gap_eV": 1.71, "growth_for_these_energies": {"favours_the_defect": "most", "chemical_potentials_from_elements_at_0_K_eV": {"Zn": 0.0}, "in_equilibrium_with": ["elemental Zn"]}, "unpaired_electrons": {"+2": 0, "0": 0, "-1": 1, "-2": 0, "-3": 1}, "capture_of_a_carrier": {"charge_before": 0, "captures": "hole", "zero_phonon_line_eV": 3.53, "relaxation_energy_eV": null, "mean_phonon_energy_meV": null, "huang_rhys_factor": null, "classical_barrier_to_nonradiative_capture_eV": null, "emission_peak_if_radiative_eV": null, "emission_width_at_300_K_eV": null}}, "bader_charges": {"method": "Bader's partition of r²SCAN's density in our DFT code, on VASP's structures and spins, in units of e. They are usually much smaller than formal charges.", "by_the_cell's_charge": {"+2": {"guest": 1.12, "nearest_neighbours": [{"element": "N", "count": 4, "mean_charge": -2.33, "in_the_perfect_crystal": -2.41}]}, "0": {"guest": 0.94, "nearest_neighbours": [{"element": "B", "count": 1, "mean_charge": 0.88, "in_the_perfect_crystal": 2.16}, {"element": "N", "count": 3, "mean_charge": -2.31, "in_the_perfect_crystal": -2.41}]}, "−1": {"guest": 0.9, "nearest_neighbours": [{"element": "B", "count": 1, "mean_charge": 0.21, "in_the_perfect_crystal": 2.16}, {"element": "N", "count": 3, "mean_charge": -2.34, "in_the_perfect_crystal": -2.41}]}, "−2": {"guest": 0.82, "nearest_neighbours": [{"element": "B", "count": 1, "mean_charge": -0.31, "in_the_perfect_crystal": 2.16}, {"element": "N", "count": 3, "mean_charge": -2.36, "in_the_perfect_crystal": -2.41}]}, "−3": {"guest": 0.86, "nearest_neighbours": [{"element": "B", "count": 1, "mean_charge": -1.05, "in_the_perfect_crystal": 2.16}, {"element": "N", "count": 3, "mean_charge": -2.37, "in_the_perfect_crystal": -2.41}]}}}, "second_code": {"method": "Our DFT code repeated the stable states in r²SCAN as single points on VASP's structures and spins, with its own PAW files and its own energies of the elements. It then searched each for a lower electronic state, with the spin free and the atoms held. The structures, the band edges, any change in a larger supercell and any hydrogen-like estimate are taken from the first calculation, so those aren't checked.", "levels_above_valence_band": {"(+2/0)": {"VASP_eV": 3.55, "dft_eV": 3.55, "difference_as_percent_of_the_gap": 0.0}, "(0/−1)": {"VASP_eV": 4.16, "dft_eV": 4.15, "difference_as_percent_of_the_gap": -0.2}, "(−1/−2)": {"VASP_eV": 4.42, "dft_eV": 4.4, "difference_as_percent_of_the_gap": -0.4}, "(−2/−3)": {"VASP_eV": 4.88, "dft_eV": 4.87, "difference_as_percent_of_the_gap": -0.4}}, "formation_energy_from_the_elements_in_mid_gap": {"VASP_eV": 1.78, "dft_eV": 1.71, "difference_as_percent": -3.9}, "search_by_charge": {"+2": "It found no state more than 0.05 eV lower.", "0": "It found no state more than 0.05 eV lower.", "−1": "It found no state more than 0.05 eV lower.", "−2": "It found no state more than 0.05 eV lower.", "−3": "It found no state more than 0.05 eV lower."}}, "g0w0": {"method": "Our DFT code ran G₀W₀ from r²SCAN, without spin–orbit coupling, on the host's own cell, with a k-mesh of 3×3×3, and on the defect's closed shells, with the supercell's 96 sites and one k-point. A closed shell's quasiparticle gives the level with the atoms held, and our own code corrects that for the cell's size, taking its charge as a point. VASP's energy of the relaxation that follows is added where an electron leaves, and subtracted where one arrives. A level that takes several electrons at once is the mean of its steps. These levels weren't converged in the cell's size or checked against measurements, and a d or f level can depend strongly on the functional from which G₀W₀ starts.", "host's_gap_eV": 5.84, "levels": {"(+2/0)": {"r²SCAN's_level_as_percent_of_HSE06's_gap": 70, "G₀W₀'s_level_above_its_valence_band_eV": 3.77, "as_percent_of_its_gap": 65, "steps": [{"from_charge": 2, "to_charge": 1, "G₀W₀'s_level_with_the_atoms_held_eV": 5.22, "r²SCAN's_relaxation_energy_in_the_first_supercell_eV": 1.1, "change_in_a_larger_supercell_eV": -0.1}, {"from_charge": 0, "to_charge": 1, "G₀W₀'s_level_with_the_atoms_held_eV": 0.53, "r²SCAN's_relaxation_energy_in_the_first_supercell_eV": 3.22, "change_in_a_larger_supercell_eV": -0.24, "doubt": "With the atoms held in the first supercell, the carrier may be mixed with its band, so this relaxation energy isn't settled, and the level is less sure."}]}, "(0/−1)": {"r²SCAN's_level_as_percent_of_HSE06's_gap": 82, "G₀W₀'s_level_above_its_valence_band_eV": 4.56, "as_percent_of_its_gap": 78, "steps": [{"from_charge": 0, "to_charge": -1, "G₀W₀'s_level_with_the_atoms_held_eV": 5.67, "r²SCAN's_relaxation_energy_in_the_first_supercell_eV": 1.03, "change_in_a_larger_supercell_eV": -0.07}]}, "(−1/−2)": {"r²SCAN's_level_as_percent_of_HSE06's_gap": 87, "G₀W₀'s_level_above_its_valence_band_eV": 4.65, "as_percent_of_its_gap": 80, "steps": [{"from_charge": -2, "to_charge": -1, "G₀W₀'s_level_with_the_atoms_held_eV": 3.85, "r²SCAN's_relaxation_energy_in_the_first_supercell_eV": 0.81, "change_in_a_larger_supercell_eV": -0.02}]}, "(−2/−3)": {"r²SCAN's_level_as_percent_of_HSE06's_gap": 96, "G₀W₀'s_level_above_its_valence_band_eV": 5.39, "as_percent_of_its_gap": 92, "steps": [{"from_charge": -2, "to_charge": -3, "G₀W₀'s_level_with_the_atoms_held_eV": 6.28, "r²SCAN's_relaxation_energy_in_the_first_supercell_eV": 0.89}]}}}}, "HSE06": {"method": {"name": "HSE06 supercell at one k-point, with the atoms relaxed from where r²SCAN left them after a search in PBEsol, and also from where the other hybrid did, and from the structures that were supplied afterwards, and corrected for its size, with r²SCAN's changes of energy in a larger supercell of 240 atoms", "program": "Our DFT code, after the semilocal runs in VASP 6.6.1, with our own scripts for the search, the relaxations and the size correction", "known_error": "As it's run here, against 9 measured levels of interstitials (all in Si or Ge), this method was 0.13 eV off on average, or 12% of the gap (28% at worst), where guessing mid-gap is 26% off. Any that it didn't find in the gap (2) count as at its edge. That missed our pass mark, since it lacked over a fifth of the levels. It gave no value for 1 more. The tests of the method as it's run here weren't blind: the calculation, and our rules for which values count, were refined after results on those cases had been seen, though nothing was fitted to them."}, "values": {"host_band_gap_eV": 5.04, "stable_charges": [2, 0, -1, -2, -3], "further_charges_may_be_stable": true, "transition_levels": [{"charges": "+2/0", "above_valence_band_eV": 3.53, "below_conduction_band_eV": 1.52}, {"charges": "0/-1", "above_valence_band_eV": 4.07, "below_conduction_band_eV": 0.98}, {"charges": "-1/-2", "above_valence_band_eV": 4.24, "below_conduction_band_eV": 0.8}, {"charges": "-2/-3", "above_valence_band_eV": 4.82, "below_conduction_band_eV": 0.22}]}}, "DD-RSH-CAM": {"method": {"name": "DD-RSH-CAM supercell at one k-point, with the atoms relaxed from where r²SCAN left them after a search in PBEsol, and also from where the other hybrid did, and from the structures that were supplied afterwards, and corrected for its size, with r²SCAN's changes of energy in a larger supercell of 240 atoms", "program": "Our DFT code, after the semilocal runs in VASP 6.6.1, with our own scripts for the search, the relaxations and the size correction", "known_error": "As it's run here, against 9 measured levels of interstitials (all in Si or Ge), this method was 0.23 eV off on average, or 20% of the gap (54% at worst), and mostly too high, where guessing mid-gap is 26% off. Any that it didn't find in the gap (2) count as at its edge. That missed our pass mark, since it lacked over a fifth of the levels. It gave no value for 1 more. The tests of the method as it's run here weren't blind: the calculation, and our rules for which values count, were refined after results on those cases had been seen, though nothing was fitted to them."}, "values": {"host_band_gap_eV": 5.89, "stable_charges": [2, 1, 0, -1, -2, -3, -4], "transition_levels": [{"charges": "+2/+1", "above_valence_band_eV": 4.2, "below_conduction_band_eV": 1.69}, {"charges": "+1/0", "above_valence_band_eV": 4.39, "below_conduction_band_eV": 1.51}, {"charges": "0/-1", "above_valence_band_eV": 4.67, "below_conduction_band_eV": 1.23}, {"charges": "-1/-2", "above_valence_band_eV": 4.87, "below_conduction_band_eV": 1.03}, {"charges": "-2/-3", "above_valence_band_eV": 5.41, "below_conduction_band_eV": 0.48}, {"charges": "-3/-4", "above_valence_band_eV": 5.65, "below_conduction_band_eV": 0.24}], "capture_of_a_carrier": {"charge_before": 1, "captures": "hole", "zero_phonon_line_eV": 4.2, "relaxation_energy_eV": 1.37, "mean_phonon_energy_meV": 96, "huang_rhys_factor": 14.2, "classical_barrier_to_nonradiative_capture_eV": 1.47, "emission_peak_if_radiative_eV": 2.84, "emission_width_at_300_K_eV": 0.87}}}}, "agreement": "The functionals r²SCAN, HSE06 and DD-RSH-CAM agree that this defect can turn positive (a donor level) or negative (an acceptor level), but not on its charges: in r²SCAN and HSE06 it is stable at a charge of +2, 0, −1, −2 and −3; in DD-RSH-CAM at +2, +1, 0, −1, −2, −3 and −4. A level counts here however deep it is, and needn't dope the crystal. Further charges may be stable in r²SCAN and HSE06. Of the levels that can be compared, (−1/−2) differs most: r²SCAN, HSE06 and DD-RSH-CAM put it 87%, 84% and 83% of the way up their gaps, and differ by 4% of the gap. These results aren't independent: they share the structures that were supplied, the hybrids otherwise start from r²SCAN's structures and spins, or from each other's, and try no other charge, and r²SCAN takes HSE06's band edges.", "formation_energy_from_the_elements_in_mid_gap": {"about": "The guest comes from its element at 0 K, and any atom that it replaces returns to its own, so no compound limits their chemical potentials. The Fermi level is in the middle of HSE06's gap, and each method has its own lowest charge there. The elements have r²SCAN's structures and magnetic orders in each method, but for weak moments and moves worth under 0.05 eV, and any change that r²SCAN found in a larger supercell is added in each. Unless it's noted otherwise, the r²SCAN and rev-vdW-DF2 values are VASP's, shifted by our DFT code's difference from it on single points in r²SCAN. The HSE06 value comes from the same code and supercells as its levels, with no dispersion forces. The rev-vdW-DF2 value comes from single points in VASP on r²SCAN's structures and spins, at each charge within 0.5 eV of the lowest in r²SCAN. HSE06's and rev-vdW-DF2's formation energies haven't been checked against measurements.", "r²SCAN": {"program": "VASP, shifted towards our DFT code", "charge": 2, "energy_eV": 1.71}, "HSE06": {"program": "our DFT code", "charge": 2, "energy_eV": 1.74, "by_charge_with_fermi_level_at_valence_band_top_eV": {"+2": -3.31, "0": 3.75, "−1": 7.81, "−2": 12.06, "−3": 16.88}}, "rev-vdW-DF2": {"program": "VASP, shifted towards our DFT code", "charge": 2, "energy_eV": 2.6}, "agreement": {"on_the_sign": "they agree", "spread_eV": 0.89, "spread_as_percent_of_the_mean_size": 44}}, "explaining_quantities": {"about": "These are for the first supercell, and the charges that came out stable, except those whose energy is only an estimate. Each functional relaxes from the last one's structure, and stops once it's predicted to gain under 8 meV more (16 in r²SCAN, after its first step), so distances may be a few hundredths of an Å off its own minimum, or still the last one's. One k-point can split bonds that should be equal, by as much as 6% for a soft centre in a narrow gap, and so a splitting of that size doesn't show a real distortion. A guest's move off its site may be false too. Orbitals are Kohn–Sham ones at the supercell's one k-point, which misses the band edges, and count from that functional's own valence-band top with no correction for the cell's charge, so they aren't transition levels. The nearest atoms needn't all be bonded.", "host_band_edges_on_r²SCAN's_structure_with_the_mean_potentials_aligned": {"r²SCAN": {"valence_band_top_eV": 0.0, "conduction_band_bottom_eV": 4.35}, "HSE06": {"valence_band_top_eV": -0.65, "conduction_band_bottom_eV": 4.43}}, "host_static_permittivity_in_r²SCAN_principal_values": [8.9, 9.5, 9.6], "r²SCAN": {"moments_and_shares": "within VASP's atomic spheres", "by_charge": {"+2": {"nearest_atoms_Å": {"N": [1.98, 2.01, 2.01, 2.26]}, "largest_move_of_a_host_atom_Å": 3.57, "the_cell's_moment_μB": 0, "highest_filled_orbital": {"eV": 0.25, "percent_on_the_guest": 15}, "lowest_empty_orbital": {"eV": 4.4, "percent_on_the_guest": 2}}, "0": {"nearest_atoms_Å": {"B": [1.9], "N": [2.01, 2.02, 2.02]}, "largest_move_of_a_host_atom_Å": 1.47, "the_cell's_moment_μB": 0, "highest_filled_orbital": {"eV": 0.57, "percent_on_the_guest": 23}, "lowest_empty_orbital": {"eV": 4.03, "percent_on_the_guest": 7}}, "-1": {"nearest_atoms_Å": {"B": [1.98], "N": [2.03, 2.03, 2.04]}, "largest_move_of_a_host_atom_Å": 1.85, "the_cell's_moment_μB": 1, "moment_on_the_guest_μB": 0.04, "highest_filled_orbital": {"eV": 2.51, "percent_on_the_guest": 12}, "lowest_empty_orbital": {"eV": 3.83, "percent_on_the_guest": 11}}, "-2": {"nearest_atoms_Å": {"B": [1.98], "N": [2.06, 2.06, 2.08]}, "largest_move_of_a_host_atom_Å": 1.96, "the_cell's_moment_μB": 0, "highest_filled_orbital": {"eV": 2.93, "percent_on_the_guest": 12}, "lowest_empty_orbital": {"eV": 3.98, "percent_on_the_guest": 7}}, "-3": {"nearest_atoms_Å": {"B": [1.95], "N": [2.05, 2.07, 2.09]}, "largest_move_of_a_host_atom_Å": 1.93, "the_cell's_moment_μB": 1, "moment_on_the_guest_μB": 0.01, "highest_filled_orbital": {"eV": 3.03, "percent_on_the_guest": 6}, "lowest_empty_orbital": {"eV": 4.4, "percent_on_the_guest": 8}}}}, "HSE06": {"moments_and_shares": "Hirshfeld's and Voronoi's, in our DFT code", "by_charge": {"+2": {"nearest_atoms_Å": {"N": [1.99, 2.02, 2.02, 2.27]}, "largest_move_of_a_host_atom_Å": 3.57, "the_cell's_moment_μB": 0, "highest_filled_orbital": {"eV": 0.14, "percent_on_the_guest": 7}, "lowest_empty_orbital": {"eV": 5.18, "percent_on_the_guest": 1}}, "0": {"nearest_atoms_Å": {"B": [1.94], "N": [2.01, 2.02, 2.02]}, "largest_move_of_a_host_atom_Å": 1.48, "the_cell's_moment_μB": 0, "highest_filled_orbital": {"eV": 0.52, "percent_on_the_guest": 13}, "lowest_empty_orbital": {"eV": 4.92, "percent_on_the_guest": 4}}, "-1": {"nearest_atoms_Å": {"B": [2.01], "N": [2.03, 2.04, 2.04]}, "largest_move_of_a_host_atom_Å": 1.86, "the_cell's_moment_μB": 1, "moment_on_the_guest_μB": 0.07, "highest_filled_orbital": {"eV": 2.69, "percent_on_the_guest": 7}, "lowest_empty_orbital": {"eV": 4.59, "percent_on_the_guest": 7}}, "-2": {"nearest_atoms_Å": {"B": [2.01], "N": [2.06, 2.07, 2.08]}, "largest_move_of_a_host_atom_Å": 1.96, "the_cell's_moment_μB": 0, "highest_filled_orbital": {"eV": 3.07, "percent_on_the_guest": 8}, "lowest_empty_orbital": {"eV": 4.87, "percent_on_the_guest": 5}}, "-3": {"nearest_atoms_Å": {"B": [1.98], "N": [2.05, 2.08, 2.09]}, "largest_move_of_a_host_atom_Å": 1.94, "the_cell's_moment_μB": 1, "moment_on_the_guest_μB": 0.05, "highest_filled_orbital": {"eV": 3.24, "percent_on_the_guest": 4}, "lowest_empty_orbital": {"eV": 5.11, "percent_on_the_guest": 5}}}}, "DD-RSH-CAM": {"moments_and_shares": "Hirshfeld's and Voronoi's, in our DFT code", "by_charge": {"+2": {"nearest_atoms_Å": {"N": [2.01, 2.03, 2.03, 2.27]}, "largest_move_of_a_host_atom_Å": 3.57, "the_cell's_moment_μB": 0, "highest_filled_orbital": {"eV": 0.11, "percent_on_the_guest": 5}, "lowest_empty_orbital": {"eV": 6.2, "percent_on_the_guest": 1}}, "+1": {"nearest_atoms_Å": {"N": [2.02, 2.05, 2.05, 2.19]}, "largest_move_of_a_host_atom_Å": 3.65, "the_cell's_moment_μB": 1, "moment_on_the_guest_μB": 0.01, "highest_filled_orbital": {"eV": 3.11, "percent_on_the_guest": 1}, "lowest_empty_orbital": {"eV": 6.19, "percent_on_the_guest": 1}}, "0": {"nearest_atoms_Å": {"B": [1.97], "N": [2.02, 2.03, 2.03]}, "largest_move_of_a_host_atom_Å": 1.49, "the_cell's_moment_μB": 0, "highest_filled_orbital": {"eV": 0.51, "percent_on_the_guest": 11}, "lowest_empty_orbital": {"eV": 5.88, "percent_on_the_guest": 4}}, "-1": {"nearest_atoms_Å": {"B": [2.04], "N": [2.04, 2.04, 2.05]}, "largest_move_of_a_host_atom_Å": 1.87, "the_cell's_moment_μB": 1, "moment_on_the_guest_μB": 0.07, "highest_filled_orbital": {"eV": 2.86, "percent_on_the_guest": 7}, "lowest_empty_orbital": {"eV": 5.58, "percent_on_the_guest": 6}}, "-2": {"nearest_atoms_Å": {"B": [2.04], "N": [2.07, 2.07, 2.08]}, "largest_move_of_a_host_atom_Å": 1.98, "the_cell's_moment_μB": 0, "highest_filled_orbital": {"eV": 3.27, "percent_on_the_guest": 8}, "lowest_empty_orbital": {"eV": 5.81, "percent_on_the_guest": 5}}, "-3": {"nearest_atoms_Å": {"B": [2.0], "N": [2.06, 2.09, 2.1]}, "largest_move_of_a_host_atom_Å": 1.95, "the_cell's_moment_μB": 1, "moment_on_the_guest_μB": 0.04, "highest_filled_orbital": {"eV": 3.39, "percent_on_the_guest": 4}, "lowest_empty_orbital": {"eV": 6.07, "percent_on_the_guest": 5}}, "-4": {"nearest_atoms_Å": {"B": [2.03], "N": [2.08, 2.09, 2.1]}, "largest_move_of_a_host_atom_Å": 2.08, "the_cell's_moment_μB": 0, "highest_filled_orbital": {"eV": 3.23, "percent_on_the_guest": 3}, "lowest_empty_orbital": {"eV": 6.79, "percent_on_the_guest": 1}}}}}, "structure": {"host": {"relaxed_in": "r²SCAN", "relaxed_by": "our DFT code", "cell": {"a": 9.766, "b": 6.092, "c": 7.183, "beta": 132.7}, "sites": [["Al", "2a", 0, 0, 0], ["Al", "2a", 0.0951, 0, 0.6771], ["Al", "2a", 0.5158, 0, 0.004], ["Al", "4b", 0.2637, 0.2519, 0.5113], ["Al", "4b", 0.3422, 0.2447, 0.1726], ["B", "2a", 0.5887, 0, 0.6741], ["N", "2a", 0.3234, 0, 0.0039], ["N", "2a", 0.4203, 0, 0.671], ["N", "2a", 0.7938, 0, 0.9766], ["N", "2a", 0.9055, 0, 0.6749], ["N", "4b", 0.0727, 0.2707, 0.5221], ["N", "4b", 0.1504, 0.2458, 0.1743]], "starting_structure": "an ordered model of a disordered alloy, made by putting other elements into a structure from the Materials Project or the Crystallography Open Database and relaxing it with the learned potential PET-OMat"}, "defect_in_r²SCAN": {"supercell_vectors_Å": [[9.766, 0.0, 0.005], [4.883, -9.137, 0.003], [-0.018, 0.0, -10.558]], "the_16_nearest_atoms_from_the_guest_by_charge_Å": {"+2": [["N", -1.98, 0.0, 0.16], ["N", 0.66, -1.73, -0.8], ["N", 0.66, 1.73, -0.8], ["N", 0.63, 0.0, 2.17], ["Al", -0.02, -1.56, -2.5], ["Al", -0.02, 1.56, -2.5], ["N", 3.0, 0.0, 0.12], ["Al", -2.49, -1.55, -0.68], ["Al", -2.49, 1.56, -0.68], ["Al", 2.51, 1.57, -0.74], ["Al", 2.51, -1.57, -0.74], ["Al", -2.45, 0.0, 1.93], ["Al", 0.0, -3.15, 0.15], ["Al", 0.0, 3.15, 0.15], ["Al", 2.56, 0.0, 1.88], ["Al", -0.08, -1.7, 2.71]], "0": [["B", 0.71, 1.54, -0.86], ["N", -1.97, 0.34, -0.17], ["N", 0.75, 0.33, 1.85], ["N", 0.83, -1.43, -1.16], ["Al", 0.16, -2.79, -0.16], ["Al", -2.31, 0.37, 1.62], ["Al", 0.16, -1.24, 2.57], ["Al", -2.37, -1.2, -1.05], ["Al", 2.58, 0.38, 1.61], ["Al", 0.17, -1.16, -2.85], ["Al", 2.66, -1.17, -1.07], ["N", -1.68, -2.66, -0.17], ["Al", 0.17, 1.94, 2.51], ["N", 1.12, 2.62, -1.44], ["Al", -2.35, 1.91, -1.04], ["N", 3.17, 0.4, -0.18]], "-1": [["B", 0.85, 1.57, -0.85], ["N", -2.03, 0.12, -0.04], ["N", 0.73, -1.61, -1.0], ["N", 0.65, 0.11, 1.93], ["Al", -2.36, 0.13, 1.76], ["Al", -2.43, -1.44, -0.9], ["Al", 0.07, -2.99, -0.01], ["Al", 2.49, 0.13, 1.75], ["Al", 0.07, -1.4, -2.71], ["Al", 0.07, -1.45, 2.69], ["Al", 2.57, -1.41, -0.9], ["Al", -2.42, 1.69, -0.9], ["Al", 0.07, 1.7, 2.62], ["N", 3.21, 0.07, 0.04], ["N", 0.74, 2.74, -1.53], ["N", -1.77, -2.91, -0.02]], "-2": [["B", 0.94, 1.54, -0.8], ["N", -2.06, -0.01, 0.06], ["N", 0.76, -1.69, -0.91], ["N", 0.68, 0.0, 1.96], ["Al", -2.36, 1.58, -0.81], ["Al", -2.33, 0.02, 1.85], ["Al", -2.4, -1.56, -0.82], ["Al", 0.11, -1.49, -2.62], ["Al", 0.1, -3.08, 0.06], ["Al", 2.53, 0.02, 1.82], ["Al", 2.61, -1.5, -0.81], ["Al", 0.11, 1.59, 2.68], ["Al", 0.11, -1.55, 2.75], ["Al", 0.0, 1.64, -2.8], ["N", 0.8, 2.77, -1.52], ["N", 3.3, -0.07, 0.14]], "-3": [["B", 0.87, 1.56, -0.8], ["N", -2.05, -0.01, 0.06], ["N", 0.75, -1.7, -0.91], ["N", 0.67, 0.0, 1.98], ["Al", -2.31, 1.59, -0.81], ["Al", -2.34, 0.02, 1.85], ["Al", -2.41, -1.57, -0.82], ["Al", 0.11, -1.48, -2.62], ["Al", 2.59, -1.48, -0.8], ["Al", 0.09, -3.09, 0.06], ["Al", 2.51, 0.04, 1.81], ["Al", 0.11, 1.61, 2.67], ["Al", 0.1, -1.54, 2.75], ["Al", 0.06, 1.62, -2.73], ["Al", 0.08, 3.29, 0.07], ["N", 3.29, -0.05, 0.14]]}}}, "notes": {"on all the methods": ["Charges from +2 to −4 were calculated, in a supercell of 96 atoms whose images lie 9.8 Å apart. There, at one mean-value k-point, away from Γ, VASP relaxed 180 defect structures with PBEsol, and then, with r²SCAN, the best at each charge that the defect held. A relaxation stops, often at its first step in the second functional, once it is predicted to gain under 4 meV more in the first or 8 meV in the second (16 after its first step), and that gain is counted. One that runs out of steps may have up to 50 meV left. The size correction (after Kumagai and Oba) uses a static permittivity of 8.9 to 9.6 by axis. Of the structures in PBEsol, 72 began from random places, at charges of +2, +1, 0, −1, −2 and −3. Where PBEsol left other forms near the best there, the lowest few were relaxed in r²SCAN too. Last, five in PBEsol began from the best structure of a nearby charge, which led to a lower state at a charge of 0. That stage, with its finds carried to nearby charges, lowered the first supercell's own state by 0.82 eV at 0, 1.19 eV at −1, 1.08 eV at −2, 0.83 eV at −3 and 1.63 eV at −4. After all that, seven more structures were supplied, since other runs of ours suggested a lower state or a further stable charge. At +2, +1, 0, −1, −2, −3 and −4 there were seven that we had reached by relaxations, at this charge or others, from a structure that our searches by DFT had found for another guest in this crystal. Each was relaxed in r²SCAN in the first supercell and, if it was sound there, in the larger one, which decides. That lowered r²SCAN's own state by 1.75 eV at +2, 0.97 eV at +1, 0.69 eV at 0, 1.15 eV at −1, 1.55 eV at −2, 2.35 eV at −3 and 2.03 eV at −4. Each form that we had reached so was also tried in PBEsol at any nearby charge where it seemed promising, and only the best were supplied.", "But for what was supplied, only its likeliest places and some random ones were calculated, so a lower one may have been missed.", "A guest that takes a host atom's site, and leaves that atom between the others, can count as this defect too, but the search often misses such forms. The values aren't compared with those of the two as separate defects, which may cost less.", "Only the nearest neighbours are listed, so longer bonds may be left out.", "Every value leaves out spin–orbit coupling, which in r²SCAN hardly changes the host's gap.", "The host was relaxed with its symmetry kept. On a coarser k-mesh that both codes took, VASP's gap with the supercell's PAW files differs from our DFT code's in HSE06 by −0.005 eV (−0.1%), and in DD-RSH-CAM by −0.019 eV (−0.3%).", "DD-RSH-CAM's share of exact exchange comes from the electronic permittivity in r²SCAN, and wasn't made self-consistent. Fitted to the screening in the random-phase approximation on r²SCAN's bands, its inverse range is 1.45 Å⁻¹.", "The search can still miss a lower structure. In 91 settled defects of a random sample, twelve further random starting structures at each charge that they held lowered the least energy at some Fermi level by over 0.1 eV in 11, in r²SCAN's first supercell. The median of those falls was 0.4 eV (17% of the gap), and the largest 1.9 eV. Counting unstable charges too, 27 of 424 states fell by over 0.1 eV. This record's values include no such further random structures.", "To scale any error here, 0.1 eV is 2% of this crystal's gap in HSE06. The tests and other runs of ours that the methods' notes cite mostly used earlier builds of the programs."], "on r²SCAN": ["Aligned by the mean electrostatic potential, HSE06's valence-band top lies 0.65 eV below r²SCAN's, and its conduction-band bottom 0.08 eV above r²SCAN's, whose gap is 4.35 eV with the supercell's settings. Unless it is said below, a deep level stays put while those edges move, so its depth changes by that edge's shift.", "With r²SCAN, VASP also relaxed the states that are stable or nearly so in a larger supercell, of 240 atoms whose images lie 14.4 Å apart, and corrected them likewise. That changed their energies by +0.13 eV at +2, +0.03 eV at +1, −0.21 eV at 0, −0.28 eV at −1, −0.30 eV at −2, −0.30 eV at −3 and −0.26 eV at −4. The results include those changes, while the structures are the first cell's. Any other charge takes the change of the nearest one that was repeated. Counting from the valence-band top, the first cell alone gave (+2/+1) at 3.66 eV; (+1/0) at 3.77 eV; (0/−1) at 4.23 eV; (−1/−2) at 4.44 eV; (−2/−3) at 4.88 eV. A still larger cell might move (+2/0) and the formation energy by up to as much again, either way.", "The level (+2/0) takes more than one electron at once, but there the charge +1 lies 0.01 eV higher, so near that a negative U isn't shown.", "At a charge of +2, it has 4 N at 1.98 to 2.26 Å, and one B atom has moved 3.6 Å away from it. At a charge of 0, it has 1 B at 1.90 Å and 3 N at 2.01 Å, and one B atom has moved 1.5 Å away from it. At a charge of −1, with one unpaired electron and 58% of the atoms' spin on one B and one N, it has 1 B at 1.98 Å and 3 N at 2.03 Å, and one B atom has moved 1.9 Å away from it. At a charge of −2, it has 1 B at 1.98 Å and 3 N at 2.06 Å, and one B atom has moved 2.0 Å away from it. At a charge of −3, with one unpaired electron and 66% of the atoms' spin on one B and one N, it has 1 B at 1.95 Å and 3 N at 2.05 to 2.09 Å, and one B atom has moved 1.9 Å away from it.", "At a charge of −4 it or the atoms near it can rearrange, but the best such structure that was found misses being stable by 0.21 eV where it comes nearest: it has 1 B at 1.98 Å and 3 N at 2.08 Å, and one B atom has moved 2.0 Å away from it.", "At a charge of 0 the defect can capture a hole from the valence-band top, which frees 3.53 eV. The atoms then rearrange, by 16.0 amu^½ Å in mass-weighted distance. An atom moves by 1.5 Å or more, even to the nearest copy of the final structure. Any error in HSE06's gap passes into these energies. So this capture's relaxation may include a step from one well to another, which one pair of parabolas doesn't describe, and no phonon energy, Huang–Rhys factor, barrier or width is given. This capture is at the level (+1/0), 3.53 eV above the valence-band top and 1.55 eV below the conduction-band bottom. That isn't among the levels above, since the state at a charge of +1 misses being stable by 0.01 eV where it comes nearest. In that state, with one unpaired electron and 53% of the atoms' spin on one B, it has 4 N at 2.00 to 2.18 Å, and one B atom has moved 3.6 Å away from it. With the atoms held, the captured hole's level lies near its band as the supercell's own run has that, which needn't be at the edge from which these energies count. So it may be mixed with that band's states, which would weaken the forces, and the relaxation energy, the phonons' energy, the Huang–Rhys factor, the barrier and any emission aren't settled. In our tests of an earlier version of this method in GaN, emission peaks were 0.15 to 0.9 eV too low, or 4 to 26% of its gap.", "That near the conduction-band bottom, and at so high a charge, (−2/−3) may not lie in the gap at all, given the error of the correction for the cell's size.", "With the Fermi level less than 1.69 eV above the valence-band top its energy is below zero, so it would form until it had pushed the Fermi level back.", "The size correction reaches 2.3 eV in the first supercell, so the energy at a charge of −4 is less sure. By this method, the last electron at a charge of −3 is bound hardly more deeply, if at all, than one that traps itself in the perfect crystal, which gains perhaps 0.32 eV with its self-interaction avoided. So it may belong or pass to the host, and that charge may not be stable. HSE06 often makes so wide a gap too narrow, by a few tenths of an eV or, in the widest, by over 2 eV, so levels may lie further from one edge or both than is given, and one just inside the true gap may be missed. The edges' error also passes into the formation energies of charged states, and of those with a shallow or localised carrier.", "The chemical potentials rest on energies at 0 K in r²SCAN, by our DFT code, of the elements, the host and any competing phases, each relaxed within its symmetry and searched for lower magnetic states in small cells. Those phases were picked from lists of known and predicted crystals by earlier calculations and learned potentials' estimates, so one may have been missed. Unmeasured cells that seem to be only the host with a little of the guest weren't counted.", "At a charge of +2, −1, −2 and −3 it has in effect taken one B's site in the first supercell, so the atom without a site is the host's."], "on HSE06": ["Our DFT code then relaxed the perfect cell and 15 of the defect's structures in HSE06, on the same lattice. The perfect cell's atoms moved by up to 0.01 Å, which gained 0.01 eV, and the defect's structures were given the same moves beforehand. The valence-band top and the gap of 5.04 eV are HSE06's by our DFT code for the crystal's own cell, whose atoms were relaxed likewise, but on a k-mesh and with its symmetry kept. That narrowed the gap by 0.04 eV.", "At each structure's end our DFT code searched for a lower electronic state, with the net spin free. The atoms were held in that search, so it can miss a state that is lower only once they have moved. For the states that count it found none more than 0.03 eV lower.", "At a charge of −2 the defect was also relaxed from the structure and spin that it has in DD-RSH-CAM, which gave no clearly lower state that it holds tightly. Last, this hybrid relaxed the defect straight from each supplied structure. At +2, +1, 0, −1, −2, −3 and −4 that gave the state that counts, whose gain on relaxing is from there.", "With r²SCAN, VASP also relaxed the states that are stable or nearly so in a larger supercell, of 240 atoms whose images lie 14.4 Å apart, and corrected them likewise. That changed their energies by +0.13 eV at +2, +0.03 eV at +1, −0.21 eV at 0, −0.28 eV at −1, −0.30 eV at −2, −0.30 eV at −3 and −0.26 eV at −4. HSE06 wasn't run in that cell, and its energies at those charges are given the same changes. A still larger cell might move a level by up to as much again, either way. Any other charge takes the change of the nearest one that was repeated.", "As the Fermi level rises through the gap, the defect's charge goes from +2 to 0, then −1, then −2, then −3. (+2/0) lies 3.53 eV above the valence-band top and 1.52 eV below the conduction-band bottom. It takes more than one electron at once, but there the charge +1 lies 0.03 eV higher, so near that a negative U isn't shown. (0/−1) lies 4.07 eV above the valence-band top and 0.98 eV below the conduction-band bottom. (−1/−2) lies 4.24 eV above the valence-band top and 0.80 eV below the conduction-band bottom. (−2/−3) lies 4.82 eV above the valence-band top and 0.22 eV below the conduction-band bottom.", "Counting from the valence-band top, the study from r²SCAN's energies, in HSE06's gap of 5.08 eV on r²SCAN's structure, has (+2/0) at 3.55 eV; (0/−1) at 4.16 eV; (−1/−2) at 4.42 eV; (−2/−3) at 4.88 eV.", "At a charge of +2, it has 4 N at 1.99 to 2.27 Å, and one B atom has moved 3.6 Å away from it. At a charge of 0, it has 1 B at 1.94 Å and 3 N at 2.02 Å, and one B atom has moved 1.5 Å away from it. At a charge of −1, with one unpaired electron and 60% of the atoms' spin on one B, one N and one Al, it has 1 B at 2.01 Å and 3 N at 2.04 Å, and one B atom has moved 1.9 Å away from it. At a charge of −2, it has 1 B at 2.01 Å and 3 N at 2.07 Å, and one B atom has moved 2.0 Å away from it. At a charge of −3, with one unpaired electron and 47% of the atoms' spin on one B and one N, it has 1 B at 1.98 Å and 3 N at 2.05 to 2.09 Å, and one B atom has moved 1.9 Å away from it.", "At a charge of −4 it can rearrange, but the best such structure that was found misses being stable by 0.06 eV where it comes nearest: it has 1 B at 2.00 Å and 3 N at 2.08 Å, and one B atom has moved 2.1 Å away from it.", "The defect's own relaxation in HSE06 gained 0.02 eV at +2, 0.02 eV at +1, 0.02 eV at 0, 0.02 eV at −1, 0.01 eV at −2, 0.01 eV at −3 and 0.01 eV at −4.", "The following capture's numbers are only for information, and aren't settled, since one of its two states isn't counted as stable. At a charge of 0 the defect can capture a hole from the valence-band top, which frees 3.50 eV. The atoms then rearrange, by 16.1 amu^½ Å in mass-weighted distance, and give 3.37 eV to phonons, so the emission peaks at 0.13 eV. That relaxation includes its change of −0.21 eV from the first supercell to the larger one in r²SCAN, since that cell changed the two charges' energies unequally. Of the first supercell's 3.58 eV, 0.42 eV is the correction for the cell's size, mostly for the ions' polarisation beyond it. The motion and its forces are only those within the cell. An atom moves by 1.5 Å or more, even to the nearest copy of the final structure. Any error in HSE06's gap passes into these energies. So this capture's relaxation may include a step from one well to another, which one pair of parabolas doesn't describe, and no phonon energy, Huang–Rhys factor, barrier or width is given. This capture is at the level (+1/0), 3.50 eV above the valence-band top and 1.55 eV below the conduction-band bottom. That isn't among the levels above, since the state at a charge of +1 misses being stable by 0.03 eV where it comes nearest. In that state, with one unpaired electron, it has 4 N at 2.00 to 2.18 Å, and one B atom has moved 3.6 Å away from it.", "That near the conduction-band bottom, and at so high a charge, (−2/−3) may not lie in the gap at all, given the error of the correction for the cell's size.", "The charge −1 is stable by only 0.08 eV, which is within this method's error, so it may not be stable at all. In the study in r²SCAN, the last electron at a charge of −3 is bound hardly more deeply, if at all, than one that traps itself in the perfect crystal, which gains perhaps 0.32 eV with its self-interaction avoided. So it may belong or pass to the host, and that charge may not be stable. HSE06 often makes so wide a gap too narrow, by a few tenths of an eV or, in the widest, by over 2 eV, so levels may lie further from one edge or both than is given, and one just inside the true gap may be missed.", "At a charge of +2, −1, −2 and −3 it has in effect taken one B's site in the first supercell, so the atom without a site is the host's."], "on DD-RSH-CAM": ["Our DFT code then relaxed the perfect cell and 15 of the defect's structures in DD-RSH-CAM, on the same lattice. The perfect cell's atoms hardly moved. The valence-band top and the gap of 5.89 eV are DD-RSH-CAM's by our DFT code for the crystal's own cell, whose atoms were relaxed likewise, but on a k-mesh and with its symmetry kept. That hardly changed the gap. DD-RSH-CAM's share of exact exchange falls from 100% at short range to 23% at long range, which is the inverse of the crystal's electronic permittivity, and is half way between at 0.3 Å.", "At each structure's end our DFT code searched for a lower electronic state, with the net spin free. The atoms were held in that search, so it can miss a state that is lower only once they have moved. For the states that count it found none more than 0.03 eV lower.", "At a charge of −2 the defect was also relaxed from the structure and spin that it has in HSE06, which gave no clearly lower state that it holds tightly. Last, this hybrid relaxed the defect straight from each supplied structure. At +2, +1, 0, −1, −2, −3 and −4 that gave the state that counts, whose gain on relaxing is from there.", "With r²SCAN, VASP also relaxed the states that are stable or nearly so in a larger supercell, of 240 atoms whose images lie 14.4 Å apart, and corrected them likewise. That changed their energies by +0.13 eV at +2, +0.03 eV at +1, −0.21 eV at 0, −0.28 eV at −1, −0.30 eV at −2, −0.30 eV at −3 and −0.26 eV at −4. DD-RSH-CAM wasn't run in that cell, and its energies at those charges are given the same changes. A still larger cell might move a level by up to as much again, either way. Any other charge takes the change of the nearest one that was repeated.", "As the Fermi level rises through the gap, the defect's charge goes from +2 to +1, then 0, then −1, then −2, then −3, then −4. (+2/+1) lies 4.20 eV above the valence-band top and 1.69 eV below the conduction-band bottom. (+1/0) lies 4.39 eV above the valence-band top and 1.51 eV below the conduction-band bottom. (0/−1) lies 4.67 eV above the valence-band top and 1.23 eV below the conduction-band bottom. (−1/−2) lies 4.87 eV above the valence-band top and 1.03 eV below the conduction-band bottom. (−2/−3) lies 5.41 eV above the valence-band top and 0.48 eV below the conduction-band bottom. (−3/−4) lies 5.65 eV above the valence-band top and 0.24 eV below the conduction-band bottom.", "Counting from the valence-band top, the study from r²SCAN's energies, in HSE06's gap of 5.1 eV, has (+2/0) at 3.55 eV; (0/−1) at 4.16 eV; (−1/−2) at 4.42 eV; (−2/−3) at 4.88 eV. That puts (+2/0) 1.54 eV, (0/−1) 0.92 eV, (−1/−2) 0.67 eV and (−2/−3) 0.20 eV below HSE06's conduction-band bottom.", "At a charge of +2, it has 4 N at 2.01 to 2.27 Å, and one B atom has moved 3.6 Å away from it. At a charge of +1, with one unpaired electron, it has 4 N at 2.02 to 2.19 Å, and one B atom has moved 3.6 Å away from it. At a charge of 0, it has 1 B at 1.97 Å and 3 N at 2.03 Å, and one B atom has moved 1.5 Å away from it. At a charge of −1, with one unpaired electron and 61% of the atoms' spin on one B, one N and one Al, it has 1 B at 2.04 Å and 3 N at 2.04 Å, and one B atom has moved 1.9 Å away from it. At a charge of −2, it has 1 B at 2.04 Å and 3 N at 2.07 Å, and one B atom has moved 2.0 Å away from it.", "The defect's own relaxation in DD-RSH-CAM gained 0.03 eV at +2, 0.03 eV at +1, 0.04 eV at 0, 0.04 eV at −1, 0.04 eV at −2, 0.03 eV at −3 and 0.04 eV at −4.", "At a charge of +1 the defect can capture a hole from the valence-band top, which frees 4.20 eV. The atoms then move, by 1.3 amu^½ Å in mass-weighted distance, and give 1.37 eV to phonons, so the emission peaks at 2.84 eV. Of that relaxation, 0.17 eV is the correction for the cell's size, mostly for the ions' polarisation beyond it. The motion and its forces are only those within the cell. By the forces that set off that motion, the phonons' mean energy is 96 meV, and so the Huang–Rhys factor is 14. That makes the band 0.85 eV wide at half its height in the cold, and 0.87 eV at 300 K. The two states' parabolas cross 1.5 eV up, which is the classical barrier to capture without light. Any error in DD-RSH-CAM's gap passes into these energies. Stiff modes rule the phonons' mean energy, so the Huang–Rhys factor is a lower bound. This hybrid's light, as it's calculated here, wasn't checked against measurement.", "That near the conduction-band bottom, and at so high a charge, (−3/−4) may not lie in the gap at all, given the error of the correction for the cell's size.", "The charges +1 and −1 are stable by 0.10 eV at most, which is within this method's error, so they may not all be stable. In the study in r²SCAN, the last electron at a charge of −3 and −4 is bound hardly more deeply, if at all, than one that traps itself in the perfect crystal, which gains perhaps 0.32 eV with its self-interaction avoided. So it may belong or pass to the host, and those charges may not be stable.", "At a charge of +2, +1, −1, −2, −3 and −4 it has in effect taken one B's site in the first supercell, so the atom without a site is the host's."]}, "run_times": ["HSE06 single point, with a search for lower states, in our DFT code (96 atoms): 156 s on 8 vCPUs (AMD EPYC).", "HSE06 relaxation, with a search for lower states, in our DFT code, 9 runs (96 to 97 atoms): 151 to 1,223 s each on 8 vCPUs (AMD EPYC, Intel Xeon).", "HSE06 band edges of the host in our DFT code (16 atoms): 18 s on 16 vCPUs (AMD EPYC).", "HSE06 relaxation of the host's own cell in our DFT code (16 atoms): 50 s on 8 vCPUs (AMD EPYC).", "HSE06 band edges of the host in our DFT code (16 atoms): 128 s on 8 vCPUs (Intel Xeon).", "DD-RSH-CAM single point, with a search for lower states, in our DFT code (96 atoms): 243 s on 8 vCPUs (AMD EPYC).", "DD-RSH-CAM relaxation, with a search for lower states, in our DFT code, 9 runs (96 to 97 atoms): 151 to 2,905 s each on 8 vCPUs (AMD EPYC, Intel Xeon).", "DD-RSH-CAM band edges of the host in our DFT code (16 atoms): 27 s on 16 vCPUs (AMD EPYC).", "DD-RSH-CAM relaxation of the host's own cell in our DFT code (16 atoms): 93 s on 8 vCPUs (AMD EPYC).", "DD-RSH-CAM band edges of the host in our DFT code (16 atoms): 83 s on 8 vCPUs (AMD EPYC).", "HSE06 relaxation, with a search for lower states, in our DFT code, 8 runs (97 atoms): 14 to 26 s each on one H100.", "HSE06 single point, with a search for lower states, in our DFT code (97 atoms): 14 s on one H100.", "DD-RSH-CAM relaxation, with a search for lower states, in our DFT code, 7 runs (97 atoms): 21 to 53 s each on one H100.", "DD-RSH-CAM single point, with a search for lower states, in our DFT code (97 atoms): 12 s on one H100.", "HSE06 single point of a reference in our DFT code (2 atoms): 49 s on 8 vCPUs (AMD EPYC).", "r²SCAN single point, with a search for lower states, in our DFT code, 6 runs (96 to 97 atoms): 30 to 196 s each on 8 vCPUs (AMD EPYC, AMD EPYC 9755, Intel Xeon).", "r²SCAN single point of a reference in our DFT code (2 atoms): 8 s on 8 vCPUs (AMD EPYC).", "G₀W₀ of the host in our DFT code (16 atoms): 20 s on 16 vCPUs (AMD EPYC).", "G₀W₀ of a doped supercell in our DFT code, 3 runs (97 atoms): 83 to 88 s each on 16 vCPUs (AMD EPYC 9755)."]}